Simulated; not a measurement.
{"material": "Ca₅Au₃ on Si(110)", "family": "metallic compounds on silicon and germanium", "design": {"semiconductor": "Si", "face": "(110)", "contact": "Ca5Au3"}, "name": "Ca₅Au₃ on Si(110)", "semiconductor": "Si", "semiconductor_face": "(110)", "contact": "Ca5Au3", "contact_structure": "relaxed from COD 1510483", "contact_space_group": "I4/mcm", "spin": "none, so any magnetic order is left out", "terminating_element": null, "segregated_element": null, "method": "Periodic cells of alternating semiconductor and contact, each with two interfaces and its own orientation of the contact, which takes the strain. The learned potential PET-MAD chose each cell's endings and arrangement. Our DFT code then relaxed all but the semiconductor's middle in r²SCAN (PAW, 480 eV). A barrier joins r²SCAN's Fermi level to the bulk's HSE06 band edges through the electrostatic potential in that middle, with spin–orbit coupling in the valence edge. It and the interface energy are means of the cell's two interfaces. The interface energy is against the bulk semiconductor and the strained contact, whose strain energy is the learned potential's, at the chemical potentials given, which are in the middle of any range that is left free, and against the pure element for any added atoms. That with no reservoir has each cell at the potentials that favour it least, of those that the two crystals allow. A relaxation has settled once its forces are under 0.12 eV/Å and the next step promises under 0.03 eV, or once they are under 0.35 eV/Å and two steps have gained under 0.03 eV.", "check_against_measurements": {"summary": "This method failed its comparison with measurements on such contacts. Against published barriers of 12 compound contacts on Si and Ge, half of them sputtered nitrides and most with one reading, it was 0.30 eV off (root mean square). The difference between two contacts was 0.36 eV off, which is worse than the 0.26 eV of predicting none, and had the right sign in only 7 of 18 pairs that differ by 0.2 eV or more. Three of the nitrides, including the worst miss, had an amorphous layer at the interface, which the calculation lacks, but it fails without them too. SiGe and interface energies are unchecked. So these values are this method's, and aren't known to be a real contact's.", "properties": {}}, "notes": ["with one cell, the barrier is that of the arrangement found, and another search could give a different one", "every interface is clean and at 0 K; the search lets the outer 3 to 4 Å of each crystal mix, which for a reactive metal can take up most or all of the contact, as that may be only 11 Å thick", "the search is short and can miss the lowest arrangement, and the barriers have no image lowering or band bending", "the k-mesh is shifted to leave out the zone's centre, so states at a band's very edge aren't sampled; a negative barrier means that the Fermi level lies in the band, and its size is rough", "VASP supplied the band edges' small steps from the k-mesh to the true extrema, and the spin–orbit shift"], "electron_barrier_eV": 0.61, "hole_barrier_eV": 0.51, "hse06_band_gap_eV": 1.12, "interface_energy_J_per_m2": 0.38, "interface_energy_with_no_reservoir_J_per_m2": 0.53, "values_are": "means over the cells", "cells_without_a_result": 0, "barrier_standard_error_eV": 0.14, "barrier_standard_error_is": "from the 0.14 eV by which such a contact's cells usually scatter", "chemical_potentials_against_the_elements_eV": {"Si": 0.0, "Ca": -0.57, "Au": -0.95}, "cells": [{"contact_face": "(110)", "contact_strains_percent": [5.6, -1.5], "area_angstrom2": 83.7, "formula": "Au14Ca26Si104", "electron_barrier_eV": 0.61, "hole_barrier_eV": 0.51, "interface_energy_J_per_m2": 0.38, "k_mesh": [4, 4, 1], "largest_force_eV_per_angstrom": 0.037, "relaxation_settled": true, "thickest_mixed_layer_angstrom": 0.0, "contact_atoms": 40, "contact_atoms_over_3.6_angstrom_from_the_semiconductors": 24, "structure_from_the_learned_potential": {"lattice_angstrom": [[7.693, 5.44, 0.0], [-7.693, 5.44, 0.0], [7.646, -0.013, 38.263]], "species": ["Au", "Ca", "Ca", "Au", "Au", "Ca", "Ca", "Ca", "Ca", "Si", "Si", "Si", "Si", "Si", "Si", "Si", "Si", "Si", "Si", "Si", "Si", "Si", "Si", "Si", "Si", "Si", "Si", "Si", "Si", "Si", "Si", "Si", "Si", "Si", "Si", "Si", "Si", "Si", "Si", "Si", "Si", "Si", "Si", "Si", "Si", "Si", "Si", "Si", "Si", "Si", "Si", "Si", "Si", "Si", "Si", "Si", "Si", "Si", "Si", "Si", "Si", "Si", "Si", "Si", "Si", "Si", "Si", "Si", "Si", "Si", "Si", "Si", "Si", "Si", "Si", "Si", "Si", "Si", "Si", "Si", "Si", "Si", "Si", "Si", "Si", "Si", "Si", "Si", "Si", "Si", "Si", "Si", "Si", "Si", "Si", "Si", "Si", "Si", "Si", "Si", "Si", "Si", "Si", "Si", "Si", "Si", "Si", "Si", "Si", "Si", "Si", "Si", "Si", "Ca", "Ca", "Ca", "Ca", "Au", "Au", "Ca", "Ca", "Au", "Ca", "Ca", "Ca", "Au", "Au", "Ca", "Au", "Ca", "Ca", "Au", "Ca", "Au", "Ca", "Ca", "Ca", "Au", "Ca", "Ca", "Ca", "Au", "Au", "Ca"], "cartesian_positions_angstrom": [[3.848, 5.409, -15.253], [-1.596, 5.378, -13.946], [-6.078, 5.378, -13.947], [0.065, 2.663, -14.006], [-0.077, 8.109, -14.006], [3.859, 8.077, -13.924], [-3.834, 8.117, -13.857], [1.849, 5.536, -12.919], [5.862, 5.534, -12.924], [-1.807, 8.007, -11.659], [1.832, 2.566, -11.662], [-3.831, 4.347, -11.657], [2.043, 8.206, -11.579], [-2.017, 2.762, -11.574], [-0.077, 4.033, -11.532], [0.104, 9.475, -11.534], [3.86, 3.928, -11.376], [0.033, 5.436, -9.64], [-1.88, 6.806, -9.639], [-5.793, 6.806, -9.64], [7.679, 5.436, -9.64], [1.962, 6.815, -9.643], [5.752, 6.814, -9.639], [-3.837, 5.496, -9.628], [3.856, 5.413, -9.573], [-3.839, 4.09, -7.724], [-1.909, 8.158, -7.704], [1.924, 2.718, -7.704], [1.925, 8.172, -7.709], [-1.912, 2.732, -7.708], [0.02, 4.094, -7.7], [-0.004, 9.534, -7.7], [3.854, 4.069, -7.653], [1.923, 6.808, -5.778], [-1.921, 6.8, -5.775], [-1.916, 1.368, -5.777], [1.929, 1.361, -5.775], [-3.843, 5.434, -5.781], [0.005, 0.004, -5.769], [0.001, 5.442, -5.77], [3.849, 5.452, -5.756], [-3.846, 4.08, -3.846], [0.0, 9.519, -3.846], [0.0, 4.08, -3.846], [3.846, 4.08, -3.846], [-1.923, 8.159, -3.846], [1.923, 2.72, -3.846], [1.923, 8.159, -3.846], [-1.923, 2.72, -3.846], [-1.923, 6.8, -1.923], [1.923, 1.36, -1.923], [1.923, 6.8, -1.923], [-1.923, 1.36, -1.923], [-7.693, 5.44, -1.923], [3.846, 5.44, -1.923], [-3.846, 5.44, -1.923], [0.0, 5.44, -1.923], [0.0, 9.519, 0.0], [3.846, 4.08, 0.0], [-3.846, 4.08, 0.0], [0.0, 4.08, 0.0], [1.923, 2.72, 0.0], [-1.923, 2.72, 0.0], [-1.923, 8.159, 0.0], [1.923, 8.159, 0.0], [1.923, 1.36, 1.923], [-1.923, 1.36, 1.923], [-1.923, 6.8, 1.923], [1.923, 6.8, 1.923], [3.846, 5.44, 1.923], [0.0, 5.44, 1.923], [-7.693, 5.44, 1.923], [-3.846, 5.44, 1.923], [3.846, 4.08, 3.846], [0.0, 4.08, 3.846], [0.0, 9.519, 3.846], [-3.846, 4.08, 3.846], [-1.923, 2.72, 3.846], [1.923, 8.159, 3.846], [1.923, 2.72, 3.846], [-1.923, 8.159, 3.846], [-1.922, 1.364, 5.777], [1.916, 6.803, 5.777], [1.921, 1.356, 5.775], [-1.929, 6.796, 5.775], [-0.006, 5.438, 5.773], [-3.851, 5.43, 5.784], [3.842, 5.447, 5.758], [-0.002, -0.001, 5.772], [3.84, 4.058, 7.652], [-0.019, 9.522, 7.698], [0.006, 4.084, 7.702], [-1.926, 2.723, 7.71], [1.912, 8.161, 7.71], [-1.924, 8.147, 7.706], [1.91, 2.707, 7.706], [-3.853, 4.079, 7.724], [3.836, 5.396, 9.578], [-3.858, 5.479, 9.632], [5.731, 6.796, 9.638], [1.944, 6.799, 9.642], [7.658, 5.419, 9.64], [-1.902, 6.787, 9.639], [-5.814, 6.789, 9.64], [0.014, 5.421, 9.646], [3.829, 3.904, 11.376], [0.075, 9.455, 11.531], [-0.107, 4.008, 11.533], [-2.044, 2.738, 11.574], [2.016, 8.189, 11.578], [-3.858, 4.324, 11.656], [-1.835, 7.988, 11.658], [1.805, 2.543, 11.663], [1.818, 5.519, 12.908], [5.83, 5.508, 12.928], [-3.859, 8.093, 13.857], [3.834, 8.053, 13.921], [-0.139, 8.092, 14.004], [-0.007, 2.632, 14.004], [-1.629, 5.352, 13.946], [-6.114, 5.352, 13.951], [3.805, 5.386, 15.252], [-1.602, 1.793, 16.505], [-1.639, 8.889, 16.511], [1.519, 7.24, 16.486], [-3.89, 6.696, 16.4], [-3.891, 3.978, 16.45], [1.554, 3.446, 16.488], [3.8, 5.321, 17.976], [-1.627, 5.329, 18.182], [-6.151, 5.332, 18.182], [-0.04, 2.619, 19.128], [-3.899, 8.04, 19.125], [-0.035, 8.059, 19.13], [3.796, 8.04, 19.133], [6.063, 5.332, 20.072], [1.543, 5.332, 20.076], [-3.89, 5.321, 20.283], [-1.602, 7.239, 21.758], [-1.643, 3.451, 21.754], [1.517, 1.803, 21.768], [3.804, 6.7, 21.867], [3.801, 3.98, 21.807], [1.556, 8.89, 21.765]]}, "structure_relaxed_in_r2scan": {"lattice_angstrom": [[7.693, 5.44, 0.0], [-7.693, 5.44, 0.0], [7.651, -0.002, 38.299]], "species": ["Au", "Ca", "Ca", "Au", "Au", "Ca", "Ca", "Ca", "Ca", "Si", "Si", "Si", "Si", "Si", "Si", "Si", "Si", "Si", "Si", "Si", "Si", "Si", "Si", "Si", "Si", "Si", "Si", "Si", "Si", "Si", "Si", "Si", "Si", "Si", "Si", "Si", "Si", "Si", "Si", "Si", "Si", "Si", "Si", "Si", "Si", "Si", "Si", "Si", "Si", "Si", "Si", "Si", "Si", "Si", "Si", "Si", "Si", "Si", "Si", "Si", "Si", "Si", "Si", "Si", "Si", "Si", "Si", "Si", "Si", "Si", "Si", "Si", "Si", "Si", "Si", "Si", "Si", "Si", "Si", "Si", "Si", "Si", "Si", "Si", "Si", "Si", "Si", "Si", "Si", "Si", "Si", "Si", "Si", "Si", "Si", "Si", "Si", "Si", "Si", "Si", "Si", "Si", "Si", "Si", "Si", "Si", "Si", "Si", "Si", "Si", "Si", "Si", "Si", "Ca", "Ca", "Ca", "Ca", "Au", "Au", "Ca", "Ca", "Au", "Ca", "Ca", "Ca", "Au", "Au", "Ca", "Au", "Ca", "Ca", "Au", "Ca", "Au", "Ca", "Ca", "Ca", "Au", "Ca", "Ca", "Ca", "Au", "Au", "Ca"], "cartesian_positions_angstrom": [[3.844, 5.412, -15.257], [-1.611, 5.401, -13.886], [-6.07, 5.402, -13.884], [0.027, 2.682, -13.962], [-0.063, 8.134, -13.963], [3.858, 8.063, -13.927], [-3.834, 8.129, -13.863], [1.872, 5.53, -12.888], [5.836, 5.526, -12.9], [-1.837, 8.003, -11.64], [1.855, 2.562, -11.644], [-3.836, 4.347, -11.644], [2.041, 8.21, -11.581], [-2.023, 2.766, -11.579], [-0.069, 3.999, -11.525], [0.085, 9.442, -11.524], [3.856, 3.929, -11.371], [0.027, 5.44, -9.64], [-1.889, 6.799, -9.626], [-5.79, 6.801, -9.627], [7.681, 5.44, -9.639], [1.959, 6.81, -9.646], [5.748, 6.809, -9.644], [-3.84, 5.49, -9.615], [3.853, 5.408, -9.566], [-3.841, 4.085, -7.718], [-1.91, 8.156, -7.698], [1.921, 2.717, -7.698], [1.924, 8.169, -7.711], [-1.914, 2.729, -7.71], [0.019, 4.088, -7.703], [-0.008, 9.528, -7.702], [3.851, 4.063, -7.651], [1.923, 6.804, -5.779], [-1.92, 6.797, -5.773], [-1.916, 1.365, -5.778], [1.926, 1.358, -5.773], [-3.844, 5.436, -5.779], [0.004, 0.001, -5.772], [0.002, 5.44, -5.772], [3.85, 5.448, -5.758], [-3.846, 4.08, -3.846], [0.0, 9.519, -3.846], [0.0, 4.08, -3.846], [3.846, 4.08, -3.846], [-1.923, 8.159, -3.846], [1.923, 2.72, -3.846], [1.923, 8.159, -3.846], [-1.923, 2.72, -3.846], [-1.923, 6.8, -1.923], [1.923, 1.36, -1.923], [1.923, 6.8, -1.923], [-1.923, 1.36, -1.923], [-7.693, 5.44, -1.923], [3.846, 5.44, -1.923], [-3.846, 5.44, -1.923], [0.0, 5.44, -1.923], [0.0, 9.519, 0.0], [3.846, 4.08, 0.0], [-3.846, 4.08, 0.0], [0.0, 4.08, 0.0], [1.923, 2.72, 0.0], [-1.923, 2.72, 0.0], [-1.923, 8.159, 0.0], [1.923, 8.159, 0.0], [1.923, 1.36, 1.923], [-1.923, 1.36, 1.923], [-1.923, 6.8, 1.923], [1.923, 6.8, 1.923], [3.846, 5.44, 1.923], [0.0, 5.44, 1.923], [-7.693, 5.44, 1.923], [-3.846, 5.44, 1.923], [3.846, 4.08, 3.846], [0.0, 4.08, 3.846], [0.0, 9.519, 3.846], [-3.846, 4.08, 3.846], [-1.923, 2.72, 3.846], [1.923, 8.159, 3.846], [1.923, 2.72, 3.846], [-1.923, 8.159, 3.846], [-1.922, 1.362, 5.777], [1.917, 6.801, 5.777], [1.919, 1.356, 5.773], [-1.926, 6.795, 5.772], [-0.004, 5.438, 5.773], [-3.85, 5.434, 5.778], [3.844, 5.445, 5.758], [-0.002, -0.002, 5.772], [3.841, 4.058, 7.65], [-0.017, 9.522, 7.699], [0.008, 4.084, 7.702], [-1.924, 2.724, 7.71], [1.914, 8.163, 7.71], [-1.92, 8.152, 7.698], [1.91, 2.712, 7.698], [-3.852, 4.08, 7.715], [3.839, 5.4, 9.566], [-3.854, 5.481, 9.614], [5.736, 6.799, 9.641], [1.945, 6.803, 9.645], [7.668, 5.432, 9.636], [-1.903, 6.79, 9.622], [-5.803, 6.794, 9.625], [0.013, 5.432, 9.641], [3.838, 3.916, 11.367], [0.069, 9.435, 11.519], [-0.086, 3.986, 11.523], [-2.038, 2.754, 11.576], [2.025, 8.205, 11.579], [-3.85, 4.337, 11.642], [-1.852, 7.996, 11.634], [1.838, 2.549, 11.645], [1.852, 5.522, 12.872], [5.815, 5.51, 12.902], [-3.847, 8.114, 13.856], [3.845, 8.049, 13.92], [-0.124, 8.131, 13.956], [-0.044, 2.651, 13.951], [-1.634, 5.386, 13.883], [-6.096, 5.388, 13.882], [3.805, 5.397, 15.246], [-1.616, 1.813, 16.483], [-1.654, 8.872, 16.497], [1.528, 7.26, 16.45], [-3.891, 6.684, 16.394], [-3.893, 3.991, 16.451], [1.565, 3.429, 16.46], [3.801, 5.303, 17.986], [-1.636, 5.327, 18.212], [-6.148, 5.328, 18.213], [-0.03, 2.607, 19.14], [-3.909, 8.034, 19.146], [-0.028, 8.046, 19.143], [3.782, 8.034, 19.139], [6.056, 5.33, 20.072], [1.545, 5.33, 20.07], [-3.891, 5.303, 20.299], [-1.616, 7.262, 21.812], [-1.658, 3.435, 21.797], [1.525, 1.825, 21.829], [3.798, 6.688, 21.897], [3.804, 3.994, 21.832], [1.567, 8.876, 21.816]]}}], "notes_on_the_results": {"notes": ["the search could add or remove atoms at the chemical potentials given, as if from a reservoir, and the interface energy includes what that gained; had the two crystals been their only source, with pure elements left over, the same cells would give 0.53 J/m², or less if those elements reacted in turn"]}, "run_times": ["structure search with the learned potential PET-MAD (144 atoms): 721 s on 16 vCPUs (AMD EPYC).", "r²SCAN relaxation in our DFT code (144 atoms): 189 s on 16 vCPUs (Intel Xeon).", "r²SCAN single point in our DFT code (144 atoms): 870 s on 16 vCPUs (Intel Xeon)."]}